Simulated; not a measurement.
{"formula": "Cu3N", "space_group": "Pm-3m", "property": "a first look at the phonon spectrum and its stability", "method": {"name": "harmonic phonons in a learned potential, starting from the crystal as relaxed in r²SCAN", "program": "the learned potential PET-MAD", "settings": {"potential": "PET-MAD"}, "run_in": "PET-MAD", "by_quantity": ["standard entropy: PET-MAD, harmonic, on a structure that the potential relaxed and DFT didn't, at 298 K", "heat capacity: PET-MAD, harmonic, at constant volume, on a structure that the potential relaxed and DFT didn't, at 298 K", "highest phonon at Γ without LO–TO splitting: PET-MAD, harmonic, on a structure that the potential relaxed and DFT didn't"], "in_general": "The potential, and not DFT, relaxes the crystal. Force constants come from moving each atom in a supercell. A potential has no electric fields or spins, so the LO–TO splitting is missing. In PET-MAD, 14 of 217 non-magnetic crystals known at room temperature have imaginary modes, and nine in ten of the stable ones' entropies lie within 8% of measured ones (CRC Handbook; Robie and Hemingway, 1995). The potential gives the forces, and no DFT is run. Our own scripts relax the crystal, and find the force constants and frequencies at the calculated wavevectors. phonopy interpolates, and the scripts sum over its modes."}, "notes": ["Harmonic phonons in the learned potential PET-MAD, which learned r²SCAN, from moving each atom in a supercell at least 13 Å across. The potential itself relaxed the crystal, to 13.43 Å³ per atom, and every value here is for that structure, which DFT didn't relax. The potential has no electric fields, so a polar insulator's LO–TO splitting is missing, and the top of its spectrum may be too low.", "Dispersion: every mode's frequency in cm⁻¹ along three lines from Γ, in the reciprocal axes of the conventional cell, up to the wave that doubles the primitive cell. A point with * is interpolated."], "structure": {"cell": {"a": 3.788}, "sites": [["Cu", "3c", 0, 0.5, 0.5], ["N", "1b", 0.5, 0.5, 0.5]], "relaxed_in": "r²SCAN", "starting_structure": "a measured one from the Crystallography Open Database"}, "values": {"has_no_imaginary_phonon_by_a_learned_potential": true, "lowest_optical_phonon_at_Γ_(negative_if_imaginary)_by_a_learned_potential_in_cm⁻¹": 88, "highest_phonon_at_Γ_without_the_LO_shift_by_a_learned_potential_in_cm⁻¹": 681, "lowest_phonon_among_the_waves_that_double_the_cell_(negative_if_imaginary)_by_a_learned_potential_in_cm⁻¹": 47, "most_imaginary_phonon_(negative_or_0_if_there_is_none)_by_a_learned_potential_in_cm⁻¹": 0, "top_of_the_phonon_spectrum_by_a_learned_potential_in_cm⁻¹": 681, "mean_phonon_frequency_by_a_learned_potential_in_cm⁻¹": 267, "ratio_of_the_lowest_phonon_gap's_upper_edge_to_its_lower_(1_if_there_is_no_gap)_by_a_learned_potential": 1.67, "zero-point_energy_by_a_learned_potential_in_meV_per_atom": 49.7, "vibrational_entropy_at_298_K_by_a_learned_potential_in_J/(K·mol_of_atoms)": 30.3, "harmonic_heat_capacity_at_298_K_by_a_learned_potential_in_J/(K·mol_of_atoms)": 20.7}, "notes_on_the_results": {"notes": ["Stability: no mode is imaginary at the wavevectors that were calculated, and the interpolation finds none between them, though it can miss a weak instability to a uniform strain.", "At Γ the optical modes are at 88 (×3), 164 (×3) and 681 (×3) cm⁻¹. No mode elsewhere is higher.", "On the zone's boundary, where a wave doubles the cell, the lowest mode at each point is 47 cm⁻¹ at X, 69 cm⁻¹ at M and 69 cm⁻¹ at R. The softest has 93% of its kinetic energy on Cu, and moves the atoms mostly across the wavevector. Cu moves furthest.", "Branches, with each element's share of their kinetic energy: 9 from 0 to 374 cm⁻¹ (97% Cu); 3 from 626 to 681 cm⁻¹ (90% N, 10% Cu). The gap between them is 252 cm⁻¹ wide, and the frequency of its upper edge is 1.67 times that of its lower edge.", "The mean frequency is 267 cm⁻¹. By element it is 156 for Cu and 603 for N. At 298 K the root-mean-square displacement along one axis is 0.110 Å for Cu and 0.079 Å for N.", "The zero-point energy is 49.7 meV per atom, and the vibrational free energy, with it, is 0 meV per atom at 298 K, −122 at 600 K and −340 at 1000 K. At 298 K the entropy is 30.3 and the heat capacity at constant volume 20.7 J/(K·mol of atoms), which is 83% of 3R. These leave out anharmonicity, thermal expansion and any part of the electrons or spins.", "Along (ζ, 0, 0), ζ = 0: 0 (×3), 88 (×3), 164 (×3), 681 (×3); ζ = 1/8*: 18 (×2), 65, 86, 90 (×2), 163 (×2), 182, 677, 679 (×2); ζ = 1/4*: 34 (×2), 80, 94, 95 (×2), 159 (×2), 237, 665, 674 (×2); ζ = 3/8*: 44 (×2), 74, 100, 104 (×2), 152 (×2), 294, 649, 669 (×2); ζ = 1/2: 47 (×2), 71, 101, 110 (×2), 148 (×2), 318, 641, 667 (×2).", "Along (ζ, ζ, 0), ζ = 0: as above; ζ = 1/8*: 26, 59, 73, 86, 91, 91, 162, 176, 186, 674, 676, 677; ζ = 1/4: 54, 77, 87, 88, 99, 115, 153, 217, 252, 658, 662, 667; ζ = 3/8*: 71, 83, 89, 90, 107, 133, 136, 264, 319, 641, 644, 657; ζ = 1/2: 69, 89 (×2), 110 (×2), 112, 141, 283, 347, 634 (×2), 652.", "Along (ζ, ζ, ζ), ζ = 0: as above; ζ = 1/8*: 60 (×2), 83, 85, 92 (×2), 175 (×2), 191, 672 (×2), 675; ζ = 1/4*: 78, 79 (×2), 112 (×2), 119, 215 (×2), 268, 653 (×2), 658; ζ = 3/8*: 71, 73 (×2), 132 (×2), 135, 263 (×2), 343, 634 (×2), 637; ζ = 1/2: 69 (×3), 141 (×3), 284 (×2), 374, 626 (×3)."]}, "run_times": {"this_calculation": ["The learned potential PET-MAD, relaxation, and finite-displacement phonons in a supercell (128 atoms, 24 displacements): 18 s on 4 vCPUs (Intel Xeon).", "phonopy, phonon spectrum and thermal properties from given force constants (4 atoms): 1 s on 4 vCPUs (Intel Xeon).", "phonopy, phonon dispersion from given force constants (4 atoms): 1 s on 4 vCPUs (Intel Xeon).", "Together these used 80 vCPU-seconds."]}}